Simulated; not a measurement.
{"formula": "C16H15N3S2", "space_group": "P-1", "property": "band gap", "method": {"name": "HSE06, without phonons or spin–orbit coupling, but for the values that name the coupling", "program": "dft", "known_error": ""}, "notes": ["Coordinates of k are in the reciprocal axes of the conventional cell."], "structure": {"cell": {"a": 5.263, "b": 10.16, "c": 14.437, "alpha": 75.03, "beta": 83.38, "gamma": 77.45}, "sites": [["C", "2i", -0.0045, 0.1452, 0.3945], ["C", "2i", 0.0285, 0.1175, 0.8515], ["C", "2i", 0.0411, 0.2686, 0.513], ["C", "2i", 0.1291, 0.1586, 0.4677], ["C", "2i", 0.1832, 0.6341, 0.5195], ["C", "2i", 0.1695, 0.2852, 0.5916], ["C", "2i", 0.2279, 0.7576, 0.6363], ["C", "2i", 0.2374, 0.4399, 0.1937], ["C", "2i", 0.3155, 0.6466, 0.5935], ["C", "2i", 0.2947, 0.3084, 0.1759], ["C", "2i", 0.3142, 0.6336, 0.9104], ["C", "2i", 0.3976, 0.8738, 0.8937], ["C", "2i", 0.3912, 0.2054, 0.6295], ["C", "2i", 0.3865, 0.505, 0.8887], ["C", "2i", 0.4756, 0.7305, 0.8772], ["C", "2i", 0.4944, 0.7643, 0.2956], ["H", "2i", 0.0632, 0.0582, 0.3614], ["H", "2i", 0.0591, 0.4723, 0.235], ["H", "2i", 0.0765, 0.3729, 0.6218], ["H", "2i", 0.135, 0.6591, 0.953], ["H", "2i", 0.1634, 0.2367, 0.2035], ["H", "2i", 0.2537, 0.5487, 0.4851], ["H", "2i", 0.2647, 0.7065, 0.1763], ["H", "2i", 0.3008, 0.0815, 0.4916], ["H", "2i", 0.2645, 0.4274, 0.9129], ["H", "2i", 0.3342, 0.7689, 0.6928], ["H", "2i", 0.321, 0.8728, 0.9675], ["H", "2i", 0.4125, 0.3274, 0.7309], ["H", "2i", 0.4898, 0.5713, 0.6174], ["H", "2i", 0.4422, 0.0699, 0.1241], ["H", "2i", 0.4945, 0.116, 0.6034], ["N", "2i", 0.1827, 0.8024, 0.1928], ["N", "2i", 0.2821, 0.8435, 0.2607], ["N", "2i", 0.3934, 0.5321, 0.1628], ["S", "2i", 0.1346, 0.9614, 0.8151], ["S", "2i", 0.169, 0.1651, 0.9317]], "relaxed_in": "r²SCAN+rVV10", "starting_structure": "a measured one from the Crystallography Open Database"}, "values": {"band_gap_eV": 2.72, "gap_type": "indirect", "valence_top_at": "zone-boundary point k = (0.5, 0, 0.5)", "conduction_bottom_at": "zone-boundary point k = (0.5, 0.5, 0)", "least_direct_gap_eV": 2.75, "least_direct_gap_at": "zone-boundary point k = (0.5, 0.5, 0)", "band_gap_with_spin_orbit_eV": 2.72}, "ground_state": {"method": "r²SCAN+rVV10", "program": "dft", "energy_above_hull_meV_per_atom": 234, "band_gap_eV": 2.1, "magnetic_order": "none"}, "notes_on_the_results": {"notes": ["Spin–orbit coupling doesn't change the gap in r²SCAN on this structure, and so is taken not to change HSE06's."]}, "run_times": {"this_property": ["HSE06 single point with band energies (72 atoms, 12 k-points, bands at 4 k-points): 59 s on 32 vCPUs (Intel Xeon).", "r²SCAN single point, 2 runs (72 atoms): 5 s (16 k-points) and 17 s (64 k-points) on 16 vCPUs (AMD EPYC).", "r²SCAN single point with band energies, 2 runs (72 atoms, 16 k-points): 18 s (bands at 80 k-points) and 33 s (bands at 29 k-points) on 16 vCPUs.", "r²SCAN+SOC single point with band energies (72 atoms, 16 k-points, with a search for the band edges over many further k-points): 18 s on 16 vCPUs (AMD EPYC).", "Together these used 56 vCPU-minutes.", "Of these, the runs added for a study of the band edges with spin–orbit coupling (methods run: r²SCAN, r²SCAN+SOC) used 24 vCPU-minutes.", "A calculation may also rest on runs that weren't added for it."]}}